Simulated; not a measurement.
{"material": "amorphous SiO₂/largely crystalline HfO₂ with an oxide layer of 75% Yb and 25% Sr", "family": "dipole layers between amorphous silica and largely crystalline hafnia", "design": {"dopant": "Yb", "codopant": "Sr", "share": 25}, "added_cations_1e14_per_cm2": {"Sr": 1.81, "Yb": 5.44}, "method": "Learned potentials made this structure. NEP89 quenched the two films, and PET-MAD relaxed them, and then, with every mass set to 25 u, melted the middle of the stack at 5000 K, held it at 3200 K for 4.5 ps, cooled it to 1400 K in 9 ps and then to 100 K, and relaxed it. r²SCAN in VASP at 420 eV (PAW, Γ point, dipole correction) then relaxed it for up to 12 steps, towards 0.12 eV/Å. Atoms tagged 0 stayed where the potentials put them, and those tagged 2 moved as one body. A threshold shift is the vacuum step of a blank, which is the same stack with a layer of HfO₂, less this stack's. The learned potential is poor for open 4f shells, so it melted Lu in place of Yb, and only the DFT relaxation tells the two apart. There Yb is trivalent, with its 4f electrons held in the core, so their levels are left out of the gap. Our DFT code has no PAW file of Eu, Gd or Yb with 4f in the core, so VASP calculated these cells. The undoped ones are our DFT code's.", "check_against_measurements": "This method missed its check: for six elements, differences between mean shifts were 0.32 V off, where 0.25 was allowed and predicting no change gives 0.44. That supports a large change's direction, and not its size. The other quantities are unchecked. Measured with Sr alone, in other stacks: the most negative of five caps of unknown dose (Kirsch et al., Applied Physics Letters, 2008), whose shifts were 0.25 to 0.6 V in size (Sivasubramani et al., VLSI Symposium 2007). No measured shift was compared for Yb.", "limits": "There is no silicon channel, gate metal or fixed charge, and the layer was put at the interface by hand. The potentials have no explicit long-range electrostatics. PET-MAD's energies favour large dipoles more than r²SCAN's do, so it probably exaggerates differences between layers. The slab's free faces can set its gap. The melt's height is fixed by an assumed volume for each oxide, which the added thickness mostly repeats.", "note": "This is one small glass. Its step scatters from glass to glass by 0.6 to 1.2 V, depending on the layer, so only the mean of many is a prediction. A state's shares are of its weight inside VASP's PAW spheres, and another division would give other shares.", "zero_of_the_shifts": "The blank only adds HfO₂ to HfO₂, which should shift nothing, yet its vacuum step lies 0.26 ± 0.05 V from that of the stack with no layer, for an unknown cause. So the zero of these shifts is unsure by about that much, and those from the blank were mostly more negative than the measured ones.", "threshold_shift_of_all_cells_V": {"mean": -0.468, "standard_error": 0.078, "cells": 127, "mean_from_the_stack_with_no_layer": -0.205}, "r2SCAN": {"vacuum_step_hafnia_less_silica_eV": -1.273, "slab_gap_eV": 3.84, "highest_filled_state_shares": {"O": 0.86, "Si": 0.0, "Hf": 0.0, "Sr": 0.0, "Yb": 0.13}, "lowest_empty_state_shares": {"O": 0.14, "Si": 0.0, "Hf": 0.86, "Sr": 0.0, "Yb": 0.0}, "threshold_shift_V": 0.006, "largest_force_left_eV_per_angstrom": 0.196, "dopants": {"Sr": {"effective_coordination_number": 4.43, "oxygen_bond_angstrom": 2.494, "share_of_its_oxygens_on_Si": 0.4, "share_of_its_oxygens_on_Hf": 0.4}, "Yb": {"effective_coordination_number": 4.33, "oxygen_bond_angstrom": 2.171, "share_of_its_oxygens_on_Si": 0.43, "share_of_its_oxygens_on_Hf": 0.43}}, "Si_O_Si_bridges": 45, "oxygens_on_one_Si": 7, "O_O_bonds": 0}, "structure_from_the_learned_potentials": {"cell_angstrom": [10.5, 10.5, 29.0], "elements": "O O Si O O O O O O Si Si O Si Si Si O O O Si O O O Si O O O Si Si O O Si O O O Si O Si O O Si O O O O O Si O Si O Si Si O O Si Si Si O O O O O Si O O O O Si Si O O O O Hf O O Hf Hf O O Hf O O O Hf O O O O O O O O O Hf O O O Hf Hf O O Hf O Hf O O Hf O Hf O Hf O O O Hf O Hf Hf O O O O O Hf Hf O Hf Hf Hf Hf O O O O O O Hf O O O O Hf O O O O O Sr O O Yb O O O Yb O O Sr Yb Yb O Yb Yb", "tags": "0111101110000010111110111110000101101110001000100110001101101110110101012112212111112221121122221122211112222121211112222211211211111122112222221111111111111111111", "positions_angstrom": [[4.499, 5.243, 8.036], [1.768, 2.494, 9.909], [5.154, 4.246, 11.917], [7.495, 5.502, 14.451], [5.869, 8.837, 11.012], [5.368, 9.921, 7.865], [5.085, 6.459, 14.981], [10.471, 2.02, 11.767], [10.258, 6.026, 10.469], [0.792, 3.009, 8.686], [7.914, 2.068, 6.412], [8.447, 5.785, 8.545], [2.76, 0.124, 5.671], [0.438, 2.083, 5.901], [8.911, 6.68, 9.838], [2.792, 8.955, 5.258], [1.533, 8.107, 10.734], [9.347, 8.262, 9.631], [1.29, 6.945, 13.822], [5.626, 5.678, 12.501], [9.57, 0.306, 9.895], [0.823, 3.657, 5.516], [4.312, 8.55, 10.716], [6.09, 1.125, 9.836], [0.064, 9.542, 11.972], [8.121, 1.776, 11.421], [1.56, 1.951, 11.476], [3.788, 9.513, 8.059], [1.086, 4.467, 7.967], [6.609, 2.054, 5.406], [2.963, 7.455, 6.089], [4.425, 7.085, 10.033], [4.731, 3.863, 5.781], [4.636, 3.372, 13.155], [3.863, 5.659, 9.527], [4.02, 1.155, 5.253], [1.284, 6.501, 10.83], [8.222, 9.279, 11.811], [7.683, 6.825, 10.907], [8.201, 5.135, 7.088], [9.337, 1.757, 5.658], [6.716, 5.608, 6.519], [2.142, 0.384, 11.705], [8.079, 3.522, 7.116], [2.84, 0.066, 7.29], [6.01, 0.874, 8.281], [4.202, 4.535, 10.63], [5.057, 2.26, 5.939], [9.622, 5.495, 6.318], [9.441, 1.796, 10.529], [6.517, 1.788, 11.248], [3.342, 8.028, 7.566], [1.396, 0.926, 5.211], [5.08, 5.308, 6.506], [1.78, 9.202, 11.991], [6.238, 6.31, 13.879], [7.493, 1.018, 7.602], [6.335, 3.395, 11.211], [1.599, 8.563, 13.546], [1.676, 6.366, 6.105], [2.249, 5.812, 9.726], [7.084, 8.106, 11.746], [9.792, 2.918, 9.411], [4.261, 6.503, 5.708], [3.641, 9.581, 9.652], [9.062, 2.327, 20.014], [0.707, 5.04, 6.455], [9.488, 9.437, 10.758], [0.707, 1.94, 7.483], [1.562, 6.13, 12.396], [5.08, 1.998, 7.552], [5.792, 0.978, 12.39], [9.07, 4.689, 22.25], [5.64, 10.223, 20.123], [7.524, 2.581, 18.088], [3.818, 2.102, 23.355], [7.318, 2.103, 23.357], [0.164, 2.565, 18.135], [5.567, 6.051, 23.73], [1.998, 8.943, 18.44], [5.392, 2.2, 19.398], [2.196, 7.419, 19.829], [9.043, 10.26, 19.98], [9.048, 9.216, 17.962], [0.314, 8.825, 21.974], [9.071, 3.247, 23.779], [3.818, 8.825, 21.971], [5.411, 2.723, 16.355], [3.833, 4.684, 18.016], [3.822, 6.103, 21.772], [0.486, 5.14, 18.058], [1.985, 10.215, 20.141], [7.312, 8.824, 21.972], [9.062, 9.937, 22.257], [7.316, 6.105, 21.772], [9.063, 0.803, 23.73], [2.098, 4.91, 20.093], [0.498, 6.273, 19.688], [5.566, 9.941, 22.26], [7.322, 3.574, 21.964], [2.067, 3.244, 23.773], [0.243, 1.164, 19.639], [3.801, 7.587, 17.877], [5.747, 3.659, 18.009], [9.066, 5.284, 19.958], [0.318, 6.105, 21.77], [5.57, 4.691, 22.248], [5.566, 0.806, 23.736], [0.315, 7.348, 23.36], [0.005, 7.916, 18.632], [3.816, 7.349, 23.36], [2.047, 9.1, 16.463], [9.062, 8.493, 23.784], [5.575, 4.913, 20.065], [9.102, 3.838, 18.229], [2.289, 2.759, 16.457], [7.142, 6.258, 19.662], [0.316, 2.102, 23.354], [2.066, 6.049, 23.726], [3.82, 3.573, 21.962], [2.066, 0.802, 23.727], [0.314, 0.854, 21.771], [7.22, 10.439, 17.963], [7.382, 1.178, 19.615], [7.312, 7.349, 23.361], [7.596, 7.924, 18.608], [1.93, 3.666, 18.144], [2.066, 9.936, 22.255], [5.595, 8.956, 18.389], [3.829, 6.182, 19.517], [8.988, 8.519, 16.112], [9.239, 4.187, 16.282], [2.239, 2.192, 19.511], [7.788, 0.555, 14.74], [3.824, 0.854, 21.773], [2.066, 8.492, 23.783], [3.828, 0.978, 19.747], [0.376, 10.42, 18.006], [7.313, 0.855, 21.774], [0.318, 3.574, 21.96], [5.563, 8.496, 23.789], [2.07, 4.688, 22.248], [9.066, 6.051, 23.728], [5.569, 3.249, 23.775], [10.231, 6.836, 14.221], [3.497, 8.872, 12.075], [0.148, 0.656, 14.741], [3.633, 4.337, 15.081], [3.819, 0.505, 14.934], [7.222, 5.16, 17.972], [1.838, 0.68, 15.928], [5.513, 9.121, 16.396], [3.791, 10.192, 18.262], [2.312, 6.443, 14.954], [8.937, 6.221, 15.703], [6.802, 7.775, 13.311], [2.29, 2.706, 12.644], [9.141, 2.573, 14.392], [9.302, 9.651, 14.245], [5.977, 0.648, 15.797], [5.443, 7.427, 19.795], [3.75, 8.016, 15.699], [3.872, 1.287, 13.025]]}, "structure_after_r2SCAN": {"cell_angstrom": [10.5, 10.5, 29.0], "elements": "O O Si O O O O O O Si Si O Si Si Si O O O Si O O O Si O O O Si Si O O Si O O O Si O Si O O Si O O O O O Si O Si O Si Si O O Si Si Si O O O O O Si O O O O Si Si O O O O Hf O O Hf Hf O O Hf O O O Hf O O O O O O O O O Hf O O O Hf Hf O O Hf O Hf O O Hf O Hf O Hf O O O Hf O Hf Hf O O O O O Hf Hf O Hf Hf Hf Hf O O O O O O Hf O O O O Hf O O O O O Sr O O Yb O O O Yb O O Sr Yb Yb O Yb Yb", "tags": "0111101110000010111110111110000101101110001000100110001101101110110101012112212111112221121122221122211112222121211112222211211211111122112222221111111111111111111", "positions_angstrom": [[4.499, 5.243, 8.036], [1.808, 2.485, 9.866], [5.37, 4.138, 11.833], [7.582, 5.61, 14.347], [6.007, 8.83, 10.787], [5.368, 9.921, 7.865], [5.106, 6.528, 14.754], [10.551, 1.933, 11.697], [10.367, 5.978, 10.423], [0.792, 3.009, 8.686], [7.914, 2.068, 6.412], [8.447, 5.785, 8.545], [2.76, 0.124, 5.671], [0.438, 2.083, 5.901], [9.027, 6.641, 9.792], [2.792, 8.955, 5.258], [1.739, 7.988, 10.678], [9.502, 8.194, 9.498], [1.37, 6.941, 13.739], [5.759, 5.592, 12.401], [9.8, 0.25, 9.733], [0.823, 3.657, 5.516], [4.431, 8.509, 10.658], [6.038, 1.121, 9.849], [0.219, 9.449, 11.814], [8.234, 1.498, 11.292], [1.646, 1.905, 11.417], [3.788, 9.513, 8.059], [1.086, 4.467, 7.967], [6.609, 2.054, 5.406], [2.963, 7.455, 6.089], [4.47, 7.008, 10.07], [4.731, 3.863, 5.781], [4.768, 3.231, 12.996], [3.965, 5.565, 9.548], [4.02, 1.155, 5.253], [1.402, 6.399, 10.808], [8.372, 9.265, 11.64], [7.821, 6.816, 10.867], [8.201, 5.135, 7.088], [9.337, 1.757, 5.658], [6.716, 5.608, 6.519], [2.245, 0.335, 11.57], [8.079, 3.522, 7.116], [2.84, 0.066, 7.29], [6.01, 0.874, 8.281], [4.458, 4.384, 10.516], [5.057, 2.26, 5.939], [9.622, 5.495, 6.318], [9.545, 1.696, 10.435], [6.643, 1.667, 11.255], [3.342, 8.028, 7.566], [1.396, 0.926, 5.211], [5.08, 5.308, 6.506], [1.936, 9.155, 11.876], [6.318, 6.357, 13.732], [7.493, 1.018, 7.602], [6.626, 3.294, 11.256], [1.75, 8.538, 13.425], [1.676, 6.366, 6.105], [2.36, 5.614, 9.78], [7.199, 8.136, 11.6], [9.802, 2.914, 9.403], [4.261, 6.503, 5.708], [3.672, 9.535, 9.648], [9.258, 2.316, 19.604], [0.707, 5.04, 6.455], [9.648, 9.384, 10.597], [0.707, 1.94, 7.483], [1.669, 6.04, 12.372], [5.08, 1.998, 7.552], [5.964, 0.872, 12.45], [9.27, 4.708, 21.833], [5.817, 10.222, 19.724], [7.71, 2.598, 17.724], [4.019, 2.121, 22.938], [7.519, 2.122, 22.94], [0.385, 2.582, 17.772], [5.768, 6.07, 23.313], [2.207, 8.906, 18.116], [5.585, 2.203, 18.992], [2.39, 7.376, 19.46], [9.237, 10.274, 19.624], [9.242, 9.236, 17.68], [0.515, 8.844, 21.557], [9.271, 3.266, 23.362], [4.018, 8.844, 21.554], [5.601, 2.657, 16.0], [4.038, 4.686, 17.638], [4.022, 6.122, 21.355], [0.669, 5.154, 17.667], [2.204, 10.216, 19.757], [7.513, 8.843, 21.555], [9.263, 9.956, 21.84], [7.516, 6.124, 21.355], [9.264, 0.822, 23.313], [2.289, 4.898, 19.692], [0.689, 6.264, 19.297], [5.766, 9.96, 21.843], [7.523, 3.594, 21.547], [2.268, 3.263, 23.356], [0.454, 1.186, 19.259], [3.989, 7.658, 17.551], [5.947, 3.653, 17.597], [9.264, 5.26, 19.579], [0.519, 6.124, 21.353], [5.771, 4.71, 21.832], [5.767, 0.825, 23.319], [0.515, 7.367, 22.943], [0.191, 7.939, 18.344], [4.017, 7.368, 22.943], [2.127, 9.058, 16.177], [9.262, 8.512, 23.367], [5.787, 4.912, 19.661], [9.303, 3.81, 17.875], [2.498, 2.774, 16.115], [7.342, 6.247, 19.265], [0.517, 2.121, 22.937], [2.266, 6.068, 23.309], [4.021, 3.592, 21.545], [2.267, 0.821, 23.31], [0.514, 0.873, 21.354], [7.423, 10.45, 17.602], [7.556, 1.193, 19.219], [7.513, 7.368, 22.944], [7.802, 7.928, 18.275], [2.128, 3.689, 17.78], [2.266, 9.955, 21.838], [5.777, 8.936, 18.015], [4.035, 6.191, 19.107], [9.182, 8.514, 15.874], [9.44, 4.151, 15.941], [2.448, 2.185, 19.106], [8.099, 0.502, 14.506], [4.024, 0.873, 21.356], [2.266, 8.511, 23.366], [4.032, 0.981, 19.337], [0.563, 10.451, 17.659], [7.514, 0.874, 21.356], [0.519, 3.593, 21.543], [5.764, 8.515, 23.372], [2.27, 4.707, 21.832], [9.267, 6.07, 23.311], [5.769, 3.268, 23.358], [10.284, 6.923, 14.015], [3.68, 8.889, 12.045], [0.4, 0.6, 14.482], [3.696, 4.411, 14.758], [3.921, 0.229, 14.729], [7.443, 5.177, 17.563], [1.978, 0.673, 15.765], [5.756, 9.09, 16.049], [3.972, 10.224, 17.842], [2.373, 6.479, 14.887], [9.064, 6.226, 15.567], [6.815, 7.828, 13.136], [2.37, 2.631, 12.605], [9.427, 2.499, 14.103], [9.57, 9.564, 14.02], [6.242, 0.59, 15.427], [5.65, 7.402, 19.397], [3.87, 8.239, 15.276], [3.967, 1.169, 12.886]]}, "run_times": ["melt and quench of 2 cells with the learned potential PET-MAD, 64 runs (163 atoms): 2,283 to 5,986 s each on 4 vCPUs (AMD EPYC, Intel Xeon).", "r²SCAN relaxation in VASP, 127 runs (163 atoms): 1,312 to 5,011 s each on 16 vCPUs (AMD EPYC, Intel Xeon).", "HSE06 single point in VASP, 4 runs (163 atoms): 970 to 1,998 s each on 16 vCPUs (AMD EPYC)."]}